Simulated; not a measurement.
{"material": "amorphous GaInO₃ on SiGe₃", "family": "amorphous insulators on silicon, germanium and other cubic channels", "design": {"channel": "SiGe3", "host": "Ga", "guest": "In", "share": 0.5, "nitrogen": 0}, "what": "one cell of amorphous GaInO₃", "formula": "Ga24In24O72", "method": "Quenched from the melt with the learned potential PET-MAD, which also gave the vibrations, and relaxed with its cell in r²SCAN (our DFT code). The gap with vibrations is from one snapshot, so its difference from the gap at rest is noisy. A gap is at Γ. It passes over one filled level for every 20 anions, and up to as many empty ones that are spread over fewer than ten atoms. The optical permittivity is from r²SCAN in VASP.", "check_against_measurements": {"summary": "This method failed its check, against internal photoemission from one group on 12 channels and photoemission from seven groups on silicon. Between channels, a change in the insulator's conduction edge over the channel's valence edge was 0.68 eV off (root mean square), where 0.5 was allowed and predicting no change gives 0.70. A change of insulator was 0.69 eV off for electrons, against 0.64, and 0.87 for holes, against 0.92. Without silica, both were about twice as far off as predicting no change. Against internal photoemission, the conduction edges of insulators other than silica lay 0.5 eV too low on silicon, on average, and 0.5 eV too high on germanium. Barriers for holes were 0.7 eV too high on average, and Al₂O₃'s and HfO₂'s on silicon 0.9 to 2.3 eV too high. Nine of the alloy channels weren't compared, SiGe among them. The channel's gap, which the barrier for electrons subtracts, is unchecked, as are the density, the permittivity and the bonds.", "properties": {}}, "caveats": ["By our own rule, a cell is partly crystallised if its cations' strongest Bragg peak is over half a perfect crystal's. Glassy ones have 0.15 to 0.4 of it, and some lie between.", "The hybrid's gaps of these glasses can miss those of real films by about 2 eV either way. Silica's is 9.9 eV against a measured 8.9 (Afanas'ev and Stesmans, 2000)."], "quench_ps": 14.1, "partly_crystallised": false, "density_g_cm3": 5.768, "optical_permittivity_zz": 3.892, "gap_ev": {"r2scan": 1.765, "hse06": 2.825, "dielectric_dependent_pbe0": 3.62, "dielectric_dependent_pbe0_with_vibrations": 3.485}, "cations": {"Ga": {"anions_around": 4.417, "median_bond_angstrom": 1.869}, "In": {"anions_around": 5.333, "median_bond_angstrom": 2.149}}, "largest_force_left_ev_angstrom": 0.039, "structure_from_learned_potential": {"lattice_angstrom": [[11.712, 0.0, 0.0], [0.0, 11.712, 0.0], [0.0, 0.0, 11.712]], "sites_fractional": [["O", 0.0894, 0.7096, 0.8803], ["Ga", 0.7046, 0.4581, 0.4845], ["O", 0.8486, 0.7265, 0.5409], ["O", 0.9799, 0.5694, 0.6744], ["Ga", 0.9264, 0.7221, 0.6836], ["O", 0.8361, 0.2235, 0.868], ["Ga", 0.9979, 0.9583, 0.2603], ["In", 0.1142, 0.8345, 0.502], ["O", 0.9887, 0.9162, 0.1052], ["Ga", 0.3622, 0.6846, 0.6314], ["O", 0.7011, 0.5481, 0.6136], ["O", 0.2722, 0.5816, 0.5502], ["O", 0.4937, 0.6884, 0.5518], ["In", 0.488, 0.6913, 0.8834], ["O", 0.8219, 0.9472, 0.2491], ["O", 0.9234, 0.0506, 0.6776], ["O", 0.3282, 0.0507, 0.9915], ["O", 0.6668, 0.5229, 0.3426], ["In", 0.9764, 0.3245, 0.4046], ["In", 0.8008, 0.941, 0.0665], ["O", 0.1443, 0.2709, 0.3364], ["O", 0.2256, 0.8212, 0.1077], ["O", 0.2938, 0.2622, 0.8433], ["O", 0.1655, 0.0078, 0.5356], ["O", 0.0437, 0.6045, 0.1514], ["Ga", 0.5962, 0.0126, 0.5157], ["In", 0.4881, 0.7944, 0.3968], ["O", 0.1762, 0.4729, 0.7293], ["Ga", 0.91, 0.0884, 0.8306], ["Ga", 0.8837, 0.6157, 0.1641], ["O", 0.5924, 0.1095, 0.8779], ["In", 0.8065, 0.1445, 0.5721], ["O", 0.6935, 0.412, 0.8412], ["Ga", 0.4721, 0.1961, 0.3257], ["In", 0.6595, 0.7214, 0.6215], ["O", 0.3037, 0.3561, 0.1144], ["O", 0.4623, 0.5058, 0.9079], ["Ga", 0.188, 0.7821, 0.7731], ["O", 0.6406, 0.6177, 0.9556], ["In", 0.6928, 0.3849, 0.2275], ["O", 0.6763, 0.839, 0.9801], ["O", 0.3322, 0.6845, 0.7874], ["O", 0.604, 0.2172, 0.2393], ["In", 0.0609, 0.7622, 0.0492], ["O", 0.4927, 0.1429, 0.4738], ["In", 0.8038, 0.8378, 0.3864], ["O", 0.4248, 0.6357, 0.322], ["Ga", 0.6042, 0.4637, 0.9621], ["O", 0.3329, 0.307, 0.5507], ["Ga", 0.4912, 0.2781, 0.5631], ["In", 0.84, 0.3679, 0.9878], ["O", 0.9896, 0.1178, 0.2519], ["O", 0.1636, 0.9848, 0.2809], ["O", 0.3509, 0.1378, 0.2409], ["O", 0.6061, 0.3415, 0.4843], ["In", 0.1253, 0.4388, 0.1347], ["Ga", 0.2528, 0.3534, 0.417], ["O", 0.4451, 0.8161, 0.0059], ["O", 0.073, 0.6405, 0.4649], ["O", 0.8721, 0.4681, 0.4639], ["O", 0.6668, 0.3383, 0.0467], ["O", 0.8744, 0.7193, 0.041], ["Ga", 0.5659, 0.6075, 0.2548], ["In", 0.2223, 0.3129, 0.6843], ["O", 0.5221, 0.4866, 0.1608], ["O", 0.4012, 0.3413, 0.3463], ["O", 0.1845, 0.4933, 0.9779], ["In", 0.0697, 0.5366, 0.8543], ["In", 0.6797, 0.2447, 0.7779], ["O", 0.0379, 0.0936, 0.9192], ["Ga", 0.3302, 0.182, 0.0884], ["Ga", 0.544, 0.8601, 0.1286], ["Ga", 0.9167, 0.6171, 0.441], ["O", 0.6129, 0.7544, 0.2312], ["O", 0.2166, 0.9029, 0.8666], ["O", 0.8054, 0.1318, 0.093], ["O", 0.965, 0.1763, 0.4949], ["O", 0.7994, 0.4927, 0.1266], ["O", 0.3589, 0.0647, 0.7537], ["O", 0.237, 0.4795, 0.2866], ["Ga", 0.1709, 0.1385, 0.2593], ["In", 0.7835, 0.1247, 0.2758], ["O", 0.5096, 0.2631, 0.7201], ["Ga", 0.0526, 0.0958, 0.5958], ["In", 0.8198, 0.47, 0.7207], ["O", 0.7845, 0.3063, 0.643], ["O", 0.5724, 0.8007, 0.7596], ["O", 0.8209, 0.9728, 0.885], ["In", 0.6136, 0.1609, 0.0572], ["O", 0.9069, 0.4854, 0.8755], ["O", 0.6643, 0.0502, 0.6583], ["O", 0.8637, 0.6814, 0.3074], ["O", 0.1204, 0.3978, 0.5089], ["O", 0.2664, 0.8158, 0.626], ["O", 0.4293, 0.8873, 0.2474], ["O", 0.6539, 0.8442, 0.4781], ["O", 0.1711, 0.1747, 0.1056], ["Ga", 0.2743, 0.8807, 0.248], ["Ga", 0.4414, 0.1724, 0.8379], ["Ga", 0.3092, 0.8945, 0.9941], ["In", 0.3276, 0.9858, 0.6036], ["O", 0.0555, 0.8058, 0.6729], ["O", 0.9892, 0.3367, 0.083], ["O", 0.1283, 0.1704, 0.7091], ["O", 0.619, 0.9971, 0.1256], ["O", 0.824, 0.2938, 0.3138], ["O", 0.9781, 0.888, 0.4015], ["O", 0.8001, 0.7158, 0.7752], ["Ga", 0.3867, 0.4355, 0.2226], ["Ga", 0.1193, 0.5363, 0.589], ["O", 0.2472, 0.7978, 0.3812], ["O", 0.7271, 0.0639, 0.4357], ["Ga", 0.762, 0.7135, 0.9309], ["In", 0.3301, 0.4039, 0.9421], ["In", 0.9926, 0.1584, 0.0768], ["In", 0.6561, 0.947, 0.8211], ["In", 0.2023, 0.0861, 0.8561], ["In", 0.2527, 0.6259, 0.3786], ["O", 0.4598, 0.9314, 0.5098], ["O", 0.4523, 0.2367, 0.9945]]}, "structure_after_r2scan": {"lattice_angstrom": [[11.476, 0.076, -0.064], [0.076, 11.998, 0.073], [-0.064, 0.073, 11.671]], "sites_fractional": [["O", 0.0901, 0.7123, 0.878], ["Ga", 0.7021, 0.4576, 0.4873], ["O", 0.8442, 0.7224, 0.5386], ["O", 0.9844, 0.5726, 0.6727], ["Ga", 0.927, 0.7202, 0.6808], ["O", 0.8415, 0.2265, 0.8875], ["Ga", 0.9981, 0.9553, 0.2561], ["In", 0.1178, 0.8375, 0.4992], ["O", 0.984, 0.9068, 0.1049], ["Ga", 0.3612, 0.6895, 0.6277], ["O", 0.6968, 0.5481, 0.614], ["O", 0.2744, 0.5877, 0.5473], ["O", 0.4946, 0.6928, 0.5487], ["In", 0.4838, 0.6913, 0.8814], ["O", 0.8184, 0.95, 0.2507], ["O", 0.915, 0.0613, 0.6815], ["O", 0.3224, 0.0467, 0.996], ["O", 0.6558, 0.5135, 0.3445], ["In", 0.9783, 0.3258, 0.411], ["In", 0.7979, 0.946, 0.0668], ["O", 0.1481, 0.2623, 0.3478], ["O", 0.2228, 0.8182, 0.1041], ["O", 0.2928, 0.2602, 0.8412], ["O", 0.1586, 0.0087, 0.5355], ["O", 0.0476, 0.6011, 0.1574], ["Ga", 0.5947, 0.0064, 0.5116], ["In", 0.4834, 0.7949, 0.3931], ["O", 0.1841, 0.4716, 0.7276], ["Ga", 0.9078, 0.0934, 0.8349], ["Ga", 0.8837, 0.612, 0.1648], ["O", 0.5981, 0.1135, 0.8784], ["In", 0.7902, 0.156, 0.5755], ["O", 0.6964, 0.4224, 0.8508], ["Ga", 0.4744, 0.1932, 0.3281], ["In", 0.6604, 0.7229, 0.6212], ["O", 0.3047, 0.3541, 0.114], ["O", 0.459, 0.5066, 0.908], ["Ga", 0.1866, 0.7871, 0.7704], ["O", 0.6372, 0.6218, 0.9593], ["In", 0.6923, 0.3815, 0.2295], ["O", 0.6782, 0.8397, 0.9789], ["O", 0.3279, 0.6863, 0.7834], ["O", 0.607, 0.2148, 0.2415], ["In", 0.0583, 0.7571, 0.0481], ["O", 0.49, 0.1436, 0.4786], ["In", 0.8014, 0.8308, 0.3773], ["O", 0.4233, 0.6399, 0.3178], ["Ga", 0.6019, 0.4711, 0.973], ["O", 0.3391, 0.3142, 0.5527], ["Ga", 0.4971, 0.275, 0.5654], ["In", 0.8413, 0.3787, 0.9911], ["O", 0.9903, 0.1124, 0.2512], ["O", 0.1654, 0.9832, 0.2779], ["O", 0.3521, 0.136, 0.2441], ["O", 0.6271, 0.3265, 0.4971], ["In", 0.1278, 0.4384, 0.1343], ["Ga", 0.2582, 0.3521, 0.4159], ["O", 0.4433, 0.8152, 0.001], ["O", 0.0723, 0.6359, 0.4598], ["O", 0.8709, 0.4672, 0.4673], ["O", 0.6643, 0.3389, 0.0495], ["O", 0.8772, 0.7081, 0.0374], ["Ga", 0.5651, 0.6081, 0.2512], ["In", 0.219, 0.3128, 0.6809], ["O", 0.5214, 0.4903, 0.1553], ["O", 0.411, 0.339, 0.3455], ["O", 0.1879, 0.4944, 0.9787], ["In", 0.0783, 0.5432, 0.8495], ["In", 0.6846, 0.2577, 0.7954], ["O", 0.0402, 0.0945, 0.9225], ["Ga", 0.3291, 0.1755, 0.0898], ["Ga", 0.5462, 0.8575, 0.1222], ["Ga", 0.9139, 0.6131, 0.4419], ["O", 0.6169, 0.7499, 0.2249], ["O", 0.216, 0.9068, 0.8596], ["O", 0.8038, 0.1304, 0.099], ["O", 0.9533, 0.1779, 0.4939], ["O", 0.7944, 0.4946, 0.1285], ["O", 0.3643, 0.0656, 0.7529], ["O", 0.24, 0.4738, 0.2905], ["Ga", 0.1702, 0.1358, 0.2641], ["In", 0.7927, 0.1264, 0.2833], ["O", 0.5146, 0.2669, 0.724], ["Ga", 0.0447, 0.0978, 0.5952], ["In", 0.8213, 0.4745, 0.7231], ["O", 0.7974, 0.3068, 0.6632], ["O", 0.5719, 0.8014, 0.7591], ["O", 0.8189, 0.9791, 0.8865], ["In", 0.6161, 0.1609, 0.0606], ["O", 0.9172, 0.4833, 0.874], ["O", 0.6564, 0.0413, 0.6559], ["O", 0.8557, 0.674, 0.3069], ["O", 0.1228, 0.3989, 0.5103], ["O", 0.2689, 0.8221, 0.6226], ["O", 0.4301, 0.8848, 0.2403], ["O", 0.6521, 0.8461, 0.4727], ["O", 0.1691, 0.1789, 0.1108], ["Ga", 0.2728, 0.8775, 0.2431], ["Ga", 0.4449, 0.1731, 0.8359], ["Ga", 0.3056, 0.8946, 0.9915], ["In", 0.3275, 0.9902, 0.6021], ["O", 0.0535, 0.8061, 0.6679], ["O", 0.9889, 0.3394, 0.0908], ["O", 0.1297, 0.1702, 0.7034], ["O", 0.6138, 0.995, 0.1169], ["O", 0.8302, 0.2951, 0.311], ["O", 0.9792, 0.8774, 0.3935], ["O", 0.7999, 0.7128, 0.7739], ["Ga", 0.39, 0.43, 0.2199], ["Ga", 0.1243, 0.5365, 0.5866], ["O", 0.2478, 0.7938, 0.3762], ["O", 0.7238, 0.0692, 0.4374], ["Ga", 0.7595, 0.7147, 0.9301], ["In", 0.3313, 0.3983, 0.9397], ["In", 0.9889, 0.1659, 0.0754], ["In", 0.6527, 0.9496, 0.8183], ["In", 0.2038, 0.0871, 0.8531], ["In", 0.2479, 0.6245, 0.372], ["O", 0.4521, 0.9355, 0.4961], ["O", 0.4502, 0.23, 0.9961]]}, "run_times": ["r²SCAN and HSE06 on the channel's crystal in our DFT code (8 atoms): 227 s on 16 vCPUs (AMD EPYC).", "melt, quench and vibrations of the glass with PET-MAD, 6 runs (120 atoms): 2,327 to 3,367 s each on 4 vCPUs (AMD EPYC).", "r²SCAN relaxation of the glass in our DFT code, 6 runs (120 atoms): 232 to 1,152 s each on 16 vCPUs (Intel Xeon).", "levels of the glass in our DFT code, once with HSE06 and twice with dielectric-dependent PBE0, 6 runs (120 atoms): 432 to 742 s each on 16 vCPUs (AMD EPYC, Intel Xeon).", "melt and quench of the insulator on the channel with PET-MAD, 10 runs (249 atoms): 565 to 1,381 s each on 16 vCPUs (AMD EPYC, Intel Xeon).", "r²SCAN relaxation of the stack in our DFT code, 10 runs (249 atoms): 275 to 1,226 s each on 16 vCPUs (AMD EPYC, Intel Xeon)."]}